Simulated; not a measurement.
{"formula": "NaCaPuF6", "space_group": "P3", "property": "magnetic ground state among collinear orders", "method": {"name": "r²SCAN+U (U = 1 eV on Pu)", "program": "dft", "known_error": "Our tests don't give its error for the magnetic order of a compound of Np or Pu, and it can choose the wrong order, or give one to a crystal that really has none."}, "notes": ["The moments are spins alone, and a site's is that within a sphere whose radius is about 0.4 of its atom's shortest bond.", "The values with spin–orbit coupling rest on a further run, with no atom moved and the spins started along c. All the others leave it out. A small change in an actinide's spin doesn't show that the coupling matters little.", "The moments on plutonium are the spins alone, without the orbital moment, which opposes the spin and is usually as large or larger. The real moments on plutonium, and their order, may be quite different, or they may vanish. With five 5f electrons plutonium's real moment is about 1 μB at most, and with six it is zero, so a larger spin here doesn't mean a larger real moment.", "With spin–orbit coupling a gap in r²SCAN+U is usually too narrow, so it needn't be nearer the real one than the gap without."], "caution": "Some of these results are doubtful; see the notes after them.", "values": {"magnetic_order": "antiferromagnetic", "kind_of_order_is_decided_in_this_method": true, "net_moment_μB_per_formula_unit": 0.0, "site_moments_μB": {"Pu": [4.46, -4.46]}, "with_spin_orbit": {"sizes_of_spin_moments_μB": {"Pu": 4.3}}, "without_it_on_the_same_k_points": {"sizes_of_spin_moments_μB": {"Pu": 4.46}}, "list_of_orders": [{"order": "the ground state's order (spins opposed in all of the Pu–Pu pairs at 3.71 Å, half at 6.03 Å and all at 6.05 Å)", "energy_meV_per_magnetic_atom": -1.2}, {"order": "spins opposed in all of the Pu–Pu pairs at 3.71 Å, none at 6.03 Å and none at 6.05 Å", "energy_meV_per_magnetic_atom": -1.2}, {"order": "spins opposed in all of the Pu–Pu pairs at 3.71 Å, all at 6.03 Å and none at 6.05 Å", "energy_meV_per_magnetic_atom": -1.2}, {"order": "spins opposed in half of the Pu–Pu pairs at 3.71 Å, 1/4 at 6.03 Å and half at 6.05 Å", "energy_meV_per_magnetic_atom": -0.6}, {"order": "parallel spins", "energy_meV_per_magnetic_atom": 0}]}, "structure": {"cell": {"a": 6.034, "c": 3.708}, "sites": [["Na", "1a", 0, 0, 0], ["Ca", "1b", "1/3", "2/3", 0.2383], ["Pu", "1c", "2/3", "1/3", 0.7226], ["F", "3d", 0.0839, 0.6986, 0.734], ["F", "3d", 0.3902, 0.0826, 0.225]], "relaxed_in": "r²SCAN+U (U = 1 eV on Pu)", "starting_structure": "a calculated one, made by putting other elements into a structure from the Materials Project or the Crystallography Open Database and relaxing it with the learned potential PET-OMat"}, "ground_state": {"method": "r²SCAN+U", "program": "dft", "energy_above_hull_meV_per_atom": 5}, "notes_on_the_results": {"notes": ["By their coarse meshes of k-points, the list's energies can be several meV off.", "Spins are opposed in all of the Pu–Pu pairs at 3.71 Å. The spins form alternating (011) layers, 3.0 Å apart.", "This is the lowest state found from nine collinear starts. The list's distances and energies, per Pu, are from rougher runs with fewer k-points, on the structure relaxed from parallel spins. With the full k-points, and relaxed only where that promised a gain, this state lies 1.2 meV per Pu below parallel spins. Relaxing this order promised next to no gain, so its structure is the one to which the parallel start relaxed. The list leaves out further states, from 0.0 up.", "An order of the f orbitals strains the crystal by up to 0.3% and shifts atoms by up to 0.02 Å, which is averaged out in the structure that is given. Before that averaging, Pu has 9 F at 2.36 to 2.47 Å.", "The electrons with a U may settle in several states, and this is the lowest that a search found in this cell. The orbitals with a U have less symmetry than the starting structure, and the atoms were free to follow. A run that starts from free atoms' orbitals, with high parallel spins, ends instead in a metal. That lies 45 meV per atom above the lowest state that a search of the orbitals finds, with both on a starting guess that a learned potential had relaxed and DFT hadn't."]}}